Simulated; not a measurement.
{"guest": "S", "face": "RhAl(110)", "about": "S in place of Al, from the face inwards. That bears on whether it gathers at the face of a growing film of RhAl, or is buried in it. The face was cut from the crystal with a = 2.99 Å, with Al and Rh outermost.", "method": "Plane-wave PAW DFT in VASP 6.6.1, with its usual datasets at 450 eV. rev-vdW-DF2 made the structures, from the proposals of the learned potential PET-MAD. RPBE, BEEF-vdW and r²SCAN+rVV10 are single points on those, with all lengths scaled to each one's own lattice. The face is an ideal one, in a small cell with no other defect, and energies are electronic unless they say otherwise. The slab is Al36Rh36, 10.7 Å thick with its lowest 24 atoms held, in a cell of 0.76 nm² by 24.1 Å. Its k-mesh is 3×3 for structures and 4×4 shifted for energies, which are extrapolated from a Gaussian smearing of 0.2 eV, and have a dipole correction. The slab's runs have no spin, and each state was tested for a magnet from one start in rev-vdW-DF2. Against rev-vdW-DF2's, lengths are +1.1% in RPBE, +0.7% in BEEF-vdW, -0.5% in r²SCAN+rVV10. The guest is counted from H2S less H2, in the gas, and the atom that it replaces from solid Al, which needn't be in equilibrium with this compound.", "search": "One Al atom was replaced in each of 3 of its planes. At each site, PET-MAD relaxed 32 starts up to 1.5 Å off the site, and DFT the lowest one or two that stayed within 2.4 Å of it and left the other atoms on theirs. Any structure in which whole planes of the film had slid was set aside, even if lower, since these values are for the unfaulted film. The guest may be lower between the atoms, on top of the face, or where a neighbour has filled the site, none of which is sought here, and nor is any barrier.", "known_errors": ["Our check against measurements, mostly quoted ones, had only lone atoms in pure metals, with no halogen and only two on a lattice site. It added the interstitials' zero-point energies. For the deepest H's energy against the enthalpy of solution in the bulk, in 14 cases (H), rev-vdW-DF2 was off by a mean 0.11 eV (24% of their mean size), and by 21% in the changes between them, which met our mark. The first figure is 42% in RPBE, 52% in BEEF-vdW and 23% in r²SCAN+rVV10. For the face's state against the deepest, beside the enthalpy of segregation, in 15 cases (C, S, Si and H), rev-vdW-DF2 was off by a mean 0.29 eV (23% of their mean size), and by 56% in the changes between them, which missed our mark. The first figure is 25% in RPBE, 25% in BEEF-vdW and 30% in r²SCAN+rVV10. Those on a lattice site were off by 0.70 eV (50%) and 0.75 eV (79%), against measurements that we had marked beforehand as weak.", "In random samples, the differences between a case's states and tops moved by a mean 0.01 eV (1% of their mean size) and at most 0.10 eV, in 174 cases, with two more k-points each way in rev-vdW-DF2. Lone atoms' formation energies then moved by a mean 0.01 eV (1% of their mean size) and at most 0.14 eV, in 171 cases. The Bader charges' grid wasn't tested.", "Our DFT code, a second code with its own datasets, differed on the energies between states and tops by a mean 0.02 eV (1% of their mean size) and at most 0.14 eV, in 122 cases, and in r²SCAN+rVV10 by a mean 0.02 eV (1% of their mean size) and at most 0.15 eV, in 122 cases. It didn't repeat the formation energies.", "On lattice sites, a larger slab moved those differences in rev-vdW-DF2 by a mean 0.11 eV (13% of their mean size) and at most 0.53 eV, in 18 cases, and the formation energies by a mean 0.09 eV (5% of their mean size) and at most 0.59 eV, in 20 cases.", "Between the atoms, a larger slab moved those differences in rev-vdW-DF2 by a mean 0.08 eV (4% of their mean size) and at most 0.37 eV, in 9 cases, and the formation energies by a mean 0.05 eV (4% of their mean size) and at most 0.20 eV, in 9 cases.", "With three times the starts, on the same potential, 1 of 119 states and 1 of 15 tops were new or over 0.05 eV lower."], "sites": [{"site_under_the_outermost_atoms_Å": 0.0, "the_guest_lies": "beside or over the vacancy, rather than in it", "formation_energy_eV": {"rev-vdW-DF2": 0.97, "RPBE": 1.29, "BEEF-vdW": 0.95, "r²SCAN+rVV10": 1.04, "range": "0.34 eV, 32% of their mean size", "signs": "agree"}, "energy_over_that_at_4.3_Å_eV": {"rev-vdW-DF2": -2.68, "RPBE": -2.93, "BEEF-vdW": -2.98, "r²SCAN+rVV10": -3.3, "range": "0.62 eV, 21% of their mean size", "signs": "agree"}, "in_rev-vdW-DF2": {"move_off_the_site_Å": 1.33, "height_over_the_clean_face's_outermost_atoms_Å": 0.9, "nearest_neighbours_Å": {"Al": [2.32], "Rh": [2.4, 2.41]}, "bader_charge_e": -0.75, "largest_move_of_a_film_atom_Å": 0.12, "it_and_its_neighbours_Å": "S 0.00 0.00 0.90; Al 0.72 -2.00 -0.03; Rh -1.81 -1.14 -0.20; Rh 2.13 0.25 -0.21"}}, {"site_under_the_outermost_atoms_Å": 2.2, "the_guest_lies": "in the site", "formation_energy_eV": {"rev-vdW-DF2": 2.88, "RPBE": 3.5, "BEEF-vdW": 3.22, "r²SCAN+rVV10": 3.39, "range": "0.62 eV, 19% of their mean size", "signs": "agree"}, "energy_over_that_at_4.3_Å_eV": {"rev-vdW-DF2": -0.78, "RPBE": -0.72, "BEEF-vdW": -0.72, "r²SCAN+rVV10": -0.95, "range": "0.23 eV, 29% of their mean size", "signs": "agree"}, "in_rev-vdW-DF2": {"move_off_the_site_Å": 0.37, "height_over_the_clean_face's_outermost_atoms_Å": -1.81, "nearest_neighbours_Å": {"Rh": [2.25, 2.25, 2.57, 2.57, 2.58, 2.59]}, "bader_charge_e": -0.33, "largest_move_of_a_film_atom_Å": 0.17, "it_and_its_neighbours_Å": "S 0.00 0.00 -1.81; Rh 0.51 -1.44 -0.16; Rh -0.50 1.45 -0.16; Rh -2.43 0.70 -2.25; Rh -1.45 -2.08 -2.25; Rh 2.45 -0.69 -2.25; Rh 1.47 2.09 -2.25"}}, {"site_under_the_outermost_atoms_Å": 4.3, "the_guest_lies": "in the site", "formation_energy_eV": {"rev-vdW-DF2": 3.65, "RPBE": 4.22, "BEEF-vdW": 3.93, "r²SCAN+rVV10": 4.34, "range": "0.69 eV, 17% of their mean size", "signs": "agree"}, "in_rev-vdW-DF2": {"move_off_the_site_Å": 0.25, "height_over_the_clean_face's_outermost_atoms_Å": -4.06, "nearest_neighbours_Å": {"Rh": [2.32, 2.32, 2.57, 2.57, 2.61, 2.61]}, "bader_charge_e": -0.33, "largest_move_of_a_film_atom_Å": 0.08, "it_and_its_neighbours_Å": "S 0.00 0.00 -4.06; Rh -0.47 1.41 -2.27; Rh 0.51 -1.39 -2.27; Rh -2.46 0.71 -4.32; Rh -1.47 -2.10 -4.33; Rh 2.50 -0.69 -4.32; Rh 1.51 2.11 -4.33"}}], "run_times": ["rev-vdW-DF2 single points on a crystal at several volumes in VASP, 2 runs (1 to 2 atoms): 364 to 419 s each on 16 vCPUs (AMD EPYC).", "RPBE single points on a crystal at several volumes in VASP, 2 runs (1 to 2 atoms): 19 to 27 s each on 16 vCPUs (AMD EPYC).", "BEEF-vdW single points on a crystal at several volumes in VASP, 2 runs (1 to 2 atoms): 347 to 402 s each on 16 vCPUs (AMD EPYC).", "r²SCAN+rVV10 single points on a crystal at several volumes in VASP, 2 runs (1 to 2 atoms): 100 to 111 s each on 16 vCPUs (AMD EPYC).", "a search with the learned potential PET-MAD, 4 runs (72 atoms): 38 to 53 s each on 16 vCPUs (AMD EPYC, Intel Xeon).", "rev-vdW-DF2 relaxation of a slab in VASP, with the learned potential PET-MAD choosing the steps, 5 runs (72 atoms): 824 to 1,335 s each on 16 vCPUs (AMD EPYC).", "rev-vdW-DF2 single point on a slab in VASP, with Bader's charges by critic2, 4 runs (72 atoms): 408 to 701 s each on 16 vCPUs (AMD EPYC).", "RPBE, BEEF-vdW and r²SCAN+rVV10 single points on a slab in VASP, 4 runs (72 atoms): 2,886 to 3,472 s each on 16 vCPUs (AMD EPYC).", "rev-vdW-DF2 test for spin in VASP, 4 runs (72 atoms): 2,782 to 9,857 s each on 16 vCPUs (AMD EPYC).", "rev-vdW-DF2 relaxation of a molecule, and its single points in four functionals, in VASP, 2 runs (2 to 3 atoms): 132 to 206 s each on 16 vCPUs (AMD EPYC)."]}